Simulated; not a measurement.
{"formula": "MgZr(PO4)2·4H2O", "space_group": "P-1", "property": "electric field gradients and quadrupole couplings", "method": {"name": "r²SCAN", "program": "dft", "known_error": "In our tests on 74 crystals, 83 quadrupole couplings of various elements lay typically 10% from the measured ones, and within 25% four times in five, though small ones can be far off."}, "notes": ["The gradients are for atoms at rest. Vzz is the tensor's principal value of largest size. A coupling is the size of eQVzz/h, for the isotope's tabulated quadrupole moment Q (Stone, IAEA, INDC(NDS)-0833, 2021). A site's number counts its element's sites in the structure's order.", "Our tests had no ²H. Where water or a CH₃, NH₃ or NH₄ group turns, a measured coupling is an average, and can be far smaller.", "The remaining notes are on the crystal's structure and ground state.", "The gap in r²SCAN is typically 20 to 30% too narrow, by our tests."], "caution": "Some of these results are doubtful; see the notes after them.", "structure": {"cell": {"a": 5.259, "b": 9.394, "c": 9.626, "alpha": 97.14, "beta": 92.09, "gamma": 90.56}, "sites": [["Mg", "1a", 0, 0, 0], ["Mg", "1e", 0.5, 0.5, 0], ["Zr", "2i", 0.2436, 0.7529, 0.5096], ["H", "2i", 0.0549, 0.5904, 0.1256], ["H", "2i", 0.0874, 0.7702, 0.8332], ["H", "2i", 0.1778, 0.7405, 0.986], ["H", "2i", 0.2236, 0.1436, 0.8038], ["H", "2i", 0.3029, 0.6605, 0.2007], ["H", "2i", 0.3402, 0.2428, 0.0386], ["H", "2i", 0.4488, 0.3172, 0.1829], ["H", "2i", 0.4402, 0.0558, 0.8689], ["P", "2i", 0.2306, 0.0483, 0.3194], ["P", "2i", 0.2752, 0.4414, 0.6778], ["O", "2i", 0.0161, 0.1578, 0.3481], ["O", "2i", 0.0345, 0.3776, 0.599], ["O", "2i", 0.1604, 0.8138, 0.9223], ["O", "2i", 0.1626, 0.9092, 0.3803], ["O", "2i", 0.2263, 0.6286, 0.1078], ["O", "2i", 0.244, 0.449, 0.8358], ["O", "2i", 0.2636, 0.0145, 0.1622], ["O", "2i", 0.2769, 0.1054, 0.8886], ["O", "2i", 0.3284, 0.5934, 0.6393], ["O", "2i", 0.3557, 0.3347, 0.0981], ["O", "2i", 0.4779, 0.1149, 0.3897], ["O", "2i", 0.502, 0.3428, 0.6378]], "relaxed_in": "r²SCAN", "starting_structure": "a measured one from the Crystallography Open Database"}, "values": {"sites": {"Mg1": {"Vzz_1e21_V_per_m2": 1.62, "asymmetry": 0.42, "Vzz_axis": "towards a neighbouring O", "isotope": "25Mg", "quadrupole_coupling_size_MHz": 7.8, "highest_NQR_line_MHz": 2.27}, "Mg2": {"Vzz_1e21_V_per_m2": 0.79, "asymmetry": 0.48, "Vzz_axis": "at 87° to its shortest bond (to O)", "isotope": "25Mg", "quadrupole_coupling_size_MHz": 3.81, "highest_NQR_line_MHz": 1.1}, "Zr": {"Vzz_1e21_V_per_m2": -3.18, "asymmetry": 0.73, "isotope": "91Zr", "quadrupole_coupling_size_MHz": 13.5, "highest_NQR_line_MHz": 3.74}, "H1": {"Vzz_1e21_V_per_m2": 2.84, "asymmetry": 0.15, "isotope": "2H", "quadrupole_coupling_size_MHz": 0.197, "highest_NQR_line_MHz": 0.155}, "H2": {"Vzz_1e21_V_per_m2": 4.04, "asymmetry": 0.09, "isotope": "2H", "quadrupole_coupling_size_MHz": 0.279, "highest_NQR_line_MHz": 0.215}, "H3": {"Vzz_1e21_V_per_m2": 3.28, "asymmetry": 0.12, "isotope": "2H", "quadrupole_coupling_size_MHz": 0.227, "highest_NQR_line_MHz": 0.177}, "H4": {"Vzz_1e21_V_per_m2": 4.25, "asymmetry": 0.1, "isotope": "2H", "quadrupole_coupling_size_MHz": 0.294, "highest_NQR_line_MHz": 0.228}, "H5": {"Vzz_1e21_V_per_m2": 3.53, "asymmetry": 0.12, "isotope": "2H", "quadrupole_coupling_size_MHz": 0.244, "highest_NQR_line_MHz": 0.19}, "H6": {"Vzz_1e21_V_per_m2": 3.58, "asymmetry": 0.1, "isotope": "2H", "quadrupole_coupling_size_MHz": 0.247, "highest_NQR_line_MHz": 0.192}, "H7": {"Vzz_1e21_V_per_m2": 4.01, "asymmetry": 0.1, "isotope": "2H", "quadrupole_coupling_size_MHz": 0.277, "highest_NQR_line_MHz": 0.215}, "H8": {"Vzz_1e21_V_per_m2": 2.87, "asymmetry": 0.17, "isotope": "2H", "quadrupole_coupling_size_MHz": 0.198, "highest_NQR_line_MHz": 0.157}, "P1": {"Vzz_1e21_V_per_m2": -1.69, "asymmetry": 0.41}, "P2": {"Vzz_1e21_V_per_m2": -1.36, "asymmetry": 0.4}, "O1": {"Vzz_1e21_V_per_m2": 9.19, "asymmetry": 0.17, "isotope": "17O", "quadrupole_coupling_size_MHz": 5.69, "highest_NQR_line_MHz": 1.7}, "O2": {"Vzz_1e21_V_per_m2": 9.24, "asymmetry": 0.04, "isotope": "17O", "quadrupole_coupling_size_MHz": 5.72, "highest_NQR_line_MHz": 1.72}, "O3": {"Vzz_1e21_V_per_m2": -13.5, "asymmetry": 0.85, "isotope": "17O", "quadrupole_coupling_size_MHz": 8.37, "highest_NQR_line_MHz": 2.27}, "O4": {"Vzz_1e21_V_per_m2": 9.18, "asymmetry": 0.09, "isotope": "17O", "quadrupole_coupling_size_MHz": 5.68, "highest_NQR_line_MHz": 1.7}, "O5": {"Vzz_1e21_V_per_m2": -12.7, "asymmetry": 0.77, "isotope": "17O", "quadrupole_coupling_size_MHz": 7.84, "highest_NQR_line_MHz": 2.15}, "O6": {"Vzz_1e21_V_per_m2": 8.64, "asymmetry": 0.35, "isotope": "17O", "quadrupole_coupling_size_MHz": 5.35, "highest_NQR_line_MHz": 1.57}, "O7": {"Vzz_1e21_V_per_m2": 8.46, "asymmetry": 0.39, "isotope": "17O", "quadrupole_coupling_size_MHz": 5.24, "highest_NQR_line_MHz": 1.53}, "O8": {"Vzz_1e21_V_per_m2": -14.1, "asymmetry": 0.81, "isotope": "17O", "quadrupole_coupling_size_MHz": 8.73, "highest_NQR_line_MHz": 2.38}, "O9": {"Vzz_1e21_V_per_m2": 9.21, "asymmetry": 0.08, "isotope": "17O", "quadrupole_coupling_size_MHz": 5.7, "highest_NQR_line_MHz": 1.71}, "O10": {"Vzz_1e21_V_per_m2": -14.1, "asymmetry": 0.82, "isotope": "17O", "quadrupole_coupling_size_MHz": 8.71, "highest_NQR_line_MHz": 2.37}, "O11": {"Vzz_1e21_V_per_m2": 9.09, "asymmetry": 0.03, "isotope": "17O", "quadrupole_coupling_size_MHz": 5.62, "highest_NQR_line_MHz": 1.69}, "O12": {"Vzz_1e21_V_per_m2": 9.25, "asymmetry": 0.18, "isotope": "17O", "quadrupole_coupling_size_MHz": 5.72, "highest_NQR_line_MHz": 1.71}}}, "ground_state": {"method": "r²SCAN", "program": "dft", "energy_above_hull_meV_per_atom": 0, "magnetic_order": "none"}, "notes_on_the_results": {"notes": ["Where the asymmetry is near 1, Vzz's sign and axis say little."]}, "run_times": {"this_property": ["r²SCAN single point with electric field gradients (48 atoms, 84 k-points): 18 s on 16 vCPUs (AMD EPYC)."]}}